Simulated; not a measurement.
{"series": "Capture at the levels of v_B in bulk hexagonal BN", "what_changes": "the charge", "about": "These values are gathered from the members' own records, and the series may have further members that aren't given here. A pair of members is compared in the methods that have both. The methods disagree on it if two put it in opposite orders, each by more than any stated margin, and it's otherwise too close to tell if one is within that margin. Signs are counted likewise. A percentage is null where the mean size is within the margin. Agreement between methods doesn't show that they're right.", "quantities": [{"quantity": "the level above the valence band, in eV", "methods_and_checks": ["DFT, in supercells of 120 to 224 sites, with the screened hybrid HSE06, r²SCAN with 1/ε∞ of exact exchange (DD-r²SCAN), the middle-range hybrid HISS and plain r²SCAN. Each has its own band edges and its own curves, along the line between the two charges' minima. A small v is a vacancy. HSE06's levels passed their lab check, missing 55 measured ones, mostly in Si, Ge and GaN, by 0.13 eV on average (10% of the gap), while HISS's and r²SCAN's failed it. HSE06's differences within a host missed by 0.14 eV, nearly their own mean size, its only three in oxides were about 0.4 eV too shallow, and no gate oxide or silicon nitride was checked."], "members": [{"member": "(0/-1)", "note": "Its own record has further notes.", "HSE06": 1.6, "DD-r²SCAN": 2.47, "HISS": 2.37, "r²SCAN": 1.05}, {"member": "(-1/-2)", "note": "Its own record has further notes.", "HSE06": 3.88, "DD-r²SCAN": 4.69, "HISS": 4.47, "r²SCAN": 3.41}], "agreement": {"margin": 0.03, "all methods": {"on_each_member's_sign": {"agree": 2, "disagree": 0}, "on_each_pair's_order": {"agree": 1, "disagree": 0}}, "DD-r²SCAN against HSE06": {"on_each_member's_sign": {"agree": 2, "disagree": 0}, "on_each_pair's_order": {"agree": 1, "disagree": 0}, "mean_difference": 0.84, "mean_absolute_difference_as_percent_of_the_mean_size": 30.7, "mean_absolute_difference_in_changes_between_members_as_percent_of_their_mean_size": 2.6}, "HISS against HSE06": {"on_each_member's_sign": {"agree": 2, "disagree": 0}, "on_each_pair's_order": {"agree": 1, "disagree": 0}, "mean_difference": 0.68, "mean_absolute_difference_as_percent_of_the_mean_size": 24.8, "mean_absolute_difference_in_changes_between_members_as_percent_of_their_mean_size": 7.9}, "r²SCAN against HSE06": {"on_each_member's_sign": {"agree": 2, "disagree": 0}, "on_each_pair's_order": {"agree": 1, "disagree": 0}, "mean_difference": -0.51, "mean_absolute_difference_as_percent_of_the_mean_size": 18.6, "mean_absolute_difference_in_changes_between_members_as_percent_of_their_mean_size": 3.5}}}, {"quantity": "the mean of the two charges' relaxation energies, in eV", "methods_and_checks": ["DFT, in supercells of 120 to 224 sites, with the screened hybrid HSE06, r²SCAN with 1/ε∞ of exact exchange (DD-r²SCAN), the middle-range hybrid HISS and plain r²SCAN. Each has its own band edges and its own curves, along the line between the two charges' minima. A small v is a vacancy. These missed their lab check: 20 in HSE06, mostly in GaN, were too large by 0.17 eV on average (53% of their mean), as an offset and not a factor, though changes within a host were good to 28%."], "members": [{"member": "(0/-1)", "note": "Its own record has further notes.", "HSE06": 0.44, "DD-r²SCAN": 0.49, "HISS": 0.5, "r²SCAN": 0.39}, {"member": "(-1/-2)", "note": "Its own record has further notes.", "HSE06": 1.13, "DD-r²SCAN": 1.16, "HISS": 1.16, "r²SCAN": 1.05}], "agreement": {"margin": 0.03, "all methods": {"on_each_member's_sign": {"agree": 2, "disagree": 0}, "on_each_pair's_order": {"agree": 1, "disagree": 0}}, "DD-r²SCAN against HSE06": {"on_each_member's_sign": {"agree": 2, "disagree": 0}, "on_each_pair's_order": {"agree": 1, "disagree": 0}, "mean_difference": 0.04, "mean_absolute_difference_as_percent_of_the_mean_size": 5.1, "mean_absolute_difference_in_changes_between_members_as_percent_of_their_mean_size": 2.9}, "HISS against HSE06": {"on_each_member's_sign": {"agree": 2, "disagree": 0}, "on_each_pair's_order": {"agree": 1, "disagree": 0}, "mean_difference": 0.045, "mean_absolute_difference_as_percent_of_the_mean_size": 5.7, "mean_absolute_difference_in_changes_between_members_as_percent_of_their_mean_size": 4.3}, "r²SCAN against HSE06": {"on_each_member's_sign": {"agree": 2, "disagree": 0}, "on_each_pair's_order": {"agree": 1, "disagree": 0}, "mean_difference": -0.065, "mean_absolute_difference_as_percent_of_the_mean_size": 8.3, "mean_absolute_difference_in_changes_between_members_as_percent_of_their_mean_size": 4.3}}}]}